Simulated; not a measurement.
{"formula": "KMo2P3O14", "space_group": "P2_1", "property": "electric field gradients and quadrupole couplings", "method": {"name": "r²SCAN", "program": "dft", "known_error": "In our tests on 74 crystals, 83 quadrupole couplings of various elements lay typically 10% from the measured ones, and within 25% four times in five, though small ones can be far off."}, "notes": ["The gradients are for atoms at rest. Vzz is the tensor's principal value of largest size. A coupling is the size of eQVzz/h, for the isotope's tabulated quadrupole moment Q (Stone, IAEA, INDC(NDS)-0833, 2021). A site's number counts its element's sites in the structure's order.", "The remaining notes are on the crystal's structure and ground state.", "In a wide-gap oxide of Ti, V, Nb, Ta, Mo or W, the gap in r²SCAN is typically 0 to 15% below the measured edge of absorption, by our tests."], "caution": "Some of these results are doubtful; see the notes after them.", "values": {"sites": {"K": {"Vzz_1e21_V_per_m2": -0.85, "asymmetry": 0.42, "Vzz_axis": "at 45° to its shortest bond (to O)", "isotope": "39K", "quadrupole_coupling_size_MHz": 1.24, "highest_NQR_line_MHz": 0.638}, "Mo1": {"Vzz_1e21_V_per_m2": -8.57, "asymmetry": 0.87, "isotope": "95Mo", "quadrupole_coupling_size_MHz": 4.56, "highest_NQR_line_MHz": 1.23}, "Mo2": {"Vzz_1e21_V_per_m2": -9.93, "asymmetry": 0.96, "isotope": "95Mo", "quadrupole_coupling_size_MHz": 5.28, "highest_NQR_line_MHz": 1.41}, "P1": {"Vzz_1e21_V_per_m2": 4.66, "asymmetry": 0.58}, "P2": {"Vzz_1e21_V_per_m2": 4.6, "asymmetry": 0.53}, "P3": {"Vzz_1e21_V_per_m2": -6.67, "asymmetry": 0.44}, "O1": {"Vzz_1e21_V_per_m2": 6.59, "asymmetry": 0.12, "isotope": "17O", "quadrupole_coupling_size_MHz": 4.08, "highest_NQR_line_MHz": 1.22}, "O2": {"Vzz_1e21_V_per_m2": 6.27, "asymmetry": 0.2, "isotope": "17O", "quadrupole_coupling_size_MHz": 3.88, "highest_NQR_line_MHz": 1.16}, "O3": {"Vzz_1e21_V_per_m2": 6.78, "asymmetry": 0.16, "isotope": "17O", "quadrupole_coupling_size_MHz": 4.2, "highest_NQR_line_MHz": 1.25}, "O4": {"Vzz_1e21_V_per_m2": 6.62, "asymmetry": 0.12, "isotope": "17O", "quadrupole_coupling_size_MHz": 4.1, "highest_NQR_line_MHz": 1.23}, "O5": {"Vzz_1e21_V_per_m2": 10.4, "asymmetry": 0.41, "isotope": "17O", "quadrupole_coupling_size_MHz": 6.45, "highest_NQR_line_MHz": 1.88}, "O6": {"Vzz_1e21_V_per_m2": 10.9, "asymmetry": 0.1, "isotope": "17O", "quadrupole_coupling_size_MHz": 6.74, "highest_NQR_line_MHz": 2.02}, "O7": {"Vzz_1e21_V_per_m2": 10.3, "asymmetry": 0.29, "isotope": "17O", "quadrupole_coupling_size_MHz": 6.35, "highest_NQR_line_MHz": 1.87}, "O8": {"Vzz_1e21_V_per_m2": 11.3, "asymmetry": 0.07, "isotope": "17O", "quadrupole_coupling_size_MHz": 7.0, "highest_NQR_line_MHz": 2.1}, "O9": {"Vzz_1e21_V_per_m2": 13.6, "asymmetry": 0.31, "isotope": "17O", "quadrupole_coupling_size_MHz": 8.42, "highest_NQR_line_MHz": 2.48}, "O10": {"Vzz_1e21_V_per_m2": 12.9, "asymmetry": 0.57, "isotope": "17O", "quadrupole_coupling_size_MHz": 7.99, "highest_NQR_line_MHz": 2.27}, "O11": {"Vzz_1e21_V_per_m2": 9.07, "asymmetry": 0.12, "isotope": "17O", "quadrupole_coupling_size_MHz": 5.62, "highest_NQR_line_MHz": 1.68}, "O12": {"Vzz_1e21_V_per_m2": 8.98, "asymmetry": 0.27, "isotope": "17O", "quadrupole_coupling_size_MHz": 5.56, "highest_NQR_line_MHz": 1.64}, "O13": {"Vzz_1e21_V_per_m2": 9.98, "asymmetry": 0.09, "isotope": "17O", "quadrupole_coupling_size_MHz": 6.18, "highest_NQR_line_MHz": 1.85}, "O14": {"Vzz_1e21_V_per_m2": 9.16, "asymmetry": 0.11, "isotope": "17O", "quadrupole_coupling_size_MHz": 5.67, "highest_NQR_line_MHz": 1.7}}}, "structure": {"cell": {"a": 8.177, "b": 6.308, "c": 11.752, "beta": 96.36}, "sites": [["K", "2a", 0.1408, 0.0003, 0.2563], ["Mo", "2a", 0.2235, 0.3924, 0.0284], ["Mo", "2a", 0.2239, 0.6292, 0.5211], ["P", "2a", 0.3519, 0.8826, 0.9986], ["P", "2a", 0.3635, 0.1195, 0.5691], ["P", "2a", 0.432, 0.8533, 0.7632], ["O", "2a", 0.0666, 0.3746, 0.11], ["O", "2a", 0.0622, 0.6463, 0.5989], ["O", "2a", 0.13, 0.4148, 0.8932], ["O", "2a", 0.1337, 0.6172, 0.3845], ["O", "2a", 0.2581, 0.9454, 0.5073], ["O", "2a", 0.2571, 0.0786, 0.028], ["O", "2a", 0.2688, 0.6993, 0.0549], ["O", "2a", 0.269, 0.3261, 0.5526], ["O", "2a", 0.3167, 0.8461, 0.8639], ["O", "2a", 0.3723, 0.0726, 0.7042], ["O", "2a", 0.3915, 0.3642, 0.1892], ["O", "2a", 0.3886, 0.677, 0.6812], ["O", "2a", 0.4649, 0.6258, 0.4615], ["O", "2a", 0.4667, 0.3972, 0.9664]], "relaxed_in": "r²SCAN", "starting_structure": "a guess, made by putting other elements into another crystal's structure, and relaxing or resizing it with learned potentials"}, "ground_state": {"method": "r²SCAN", "program": "dft", "energy_above_hull_meV_per_atom": 0, "magnetic_order": "none"}, "notes_on_the_results": {"notes": ["Where the asymmetry is near 1, Vzz's sign and axis say little."]}, "run_times": {"this_property": ["r²SCAN single point with electric field gradients (40 atoms, 72 k-points): 33 s on 16 vCPUs (Intel Xeon)."]}}